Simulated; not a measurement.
{"formula": "CaBi2", "space_group": "Cmcm", "property": "relaxed structure and ground state", "method": {"name": "vdW-DF3-opt2", "program": "VASP 6.6.1", "in_general": "The crystal is relaxed with density functional theory in VASP, a plane-wave PAW code, using vdW-DF3-opt2, a nonlocal van der Waals functional, with spin. DFT starts from a learned potential's guess (PET-MAD or PET-OMat) where that lies near the starting structure, and from the starting structure too where the guess goes far. A few collinear magnetic orders are tried wherever a moment survives, and the relaxation keeps the starting symmetry unless such an order lowers it. All this is at 0 K, for perfectly ordered crystals, without zero-point energy, spin–orbit coupling or a Hubbard U. VASP gives the energies, forces and stresses, and our own optimiser moves the atoms and the cell, with the stress corrected for the finite cutoff."}, "structure": {"cell": {"a": 4.732, "b": 17.013, "c": 4.538}, "sites": [["Ca", "4c", 0, 0.0987, 0.25], ["Bi", "4c", 0, 0.4343, 0.25], ["Bi", "4c", 0, 0.7419, 0.25]], "relaxed_in": "vdW-DF3-opt2", "starting_structure": "a measured one from the Crystallography Open Database", "before_relaxation": {"space_group": "Cmcm", "cell": {"a": 4.697, "b": 17.069, "c": 4.613}, "sites": [["Ca", "4c", 0, 0.0974, 0.25], ["Bi", "4c", 0, 0.4342, 0.25], ["Bi", "4c", 0, 0.7449, 0.25]]}}, "values": {"volume_Å3_per_atom": 30.45, "density_g_per_cm3": 8.33, "formation_energy_eV_per_atom": -0.597, "band_gap_eV": 0.0, "magnetic_order": "none"}, "measured": ["Measured at an unlisted temperature: a = 4.697 Å, b = 17.069 Å and c = 4.613 Å (Winiarski et al., Physical Chemistry Chemical Physics, 2016; COD 7226121). The relaxed volume is 1.2% smaller. In the measured cell, the relaxed fractional coordinates put every atom within 0.06 Å of its measured place."], "notes_on_the_results": {"notes": ["Relaxed CaBi₂: space group Cmcm, 6 atoms in the primitive cell, 30.45 Å³ per atom, 8.33 g/cm³", "Neighbours: Ca has 10 Bi at 3.33 to 3.66 Å and 2 Ca at 4.05 Å. Bi1 has 2 Bi at 3.19 Å and 6 Ca (4 at 3.33 and 2 at 3.66 Å). Bi2 has 4 Bi at 3.29 Å and 4 Ca (2 at 3.40 and 2 at 3.54 Å).", "Formation energy: −0.597 eV per atom, from fcc Ca (space group Fm-3m) and rhombohedral Bi (space group R-3m).", "Magnetism: no moments survive from a start with parallel spins.", "Band gap (vdW-DF3-opt2): none, so it is a metal. The density of states at the Fermi level, averaged over about 0.1 eV, is 0.33 per eV per atom."]}, "run_times": {"this_calculation": ["VASP, vdW-DF3-opt2 single point, 2 runs (6 atoms): 54 s (32 k-points, spin-polarised, light settings) and 78 s (280 k-points) on 16 vCPUs.", "The learned potential PET-OMat, finite-difference Hessian to precondition DFT's relaxation, 2 runs (6 atoms): 9 to 10 s each on 4 vCPUs (Intel Xeon).", "VASP, vdW-DF3-opt2 relaxation, 2 runs (6 atoms, 6 steps): 5.2 min (96 k-points) and 6.8 min (280 k-points) on 16 vCPUs (Intel Xeon).", "VASP, vdW-DF3-opt2 single point with band energies (6 atoms, 280 k-points, bands at 116 k-points): 2.7 min on 16 vCPUs (AMD EPYC).", "Together these used 4.5 vCPU-hours."]}}